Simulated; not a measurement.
{"formula": "TiNi6In", "space_group": "P4/mmm", "property": "relaxed structure and formation energy", "method": {"name": "r²SCAN", "program": "dft", "known_error": "On magnetic metals in our tests, it missed measured formation enthalpies by 0.08 eV per atom and volumes by 2% on average. Its competing phases and elements may have used any of our builds. Put on one zero, their energies agreed within 0.13 meV per atom in nine of ten, but about one magnetic run in fifty ended in another state."}, "notes": ["A learned potential took the relaxation's first steps, and DFT finished it. No distortion of lower symmetry was looked for, except any that an order of spins or orbitals brings, so the crystal may be unstable against one.", "The hull is built from a list of measured and predicted phases of these elements, in the same method. Most of those were relaxed by a learned potential and then loosely by DFT, which in a few left the potential's cell as it was.", "In our tests the cohesive energies of 22 transition metals missed by 0.4 eV per atom on average, and a compound carries its elements' errors in proportion.", "The states at the Fermi level are averaged over about 0.1 eV.", "A label such as Ni1 counts that element's sites, in the structure's order.", "The formation energy is relative to ω-Ti (lower in r²SCAN than its usual form), ferromagnetic fcc Ni and tetragonal In.", "Our list of phases has no other structure of this formula, so none was compared."], "caution": "Some of these results are doubtful; see the notes after them.", "structure": {"cell": {"a": 3.64, "c": 7.232}, "sites": [["Ti", "1a", 0, 0, 0], ["Ni", "1c", 0.5, 0.5, 0], ["Ni", "1d", 0.5, 0.5, 0.5], ["Ni", "4i", 0, 0.5, 0.2382], ["In", "1b", 0, 0, 0.5]], "relaxed_in": "r²SCAN", "before_relaxation": {"source": "a guess, made by putting other elements into another crystal's structure, and relaxing or resizing it with learned potentials", "space_group": "P4/mmm", "cell": {"a": 3.642, "c": 7.232}, "sites": [["Ti", "1a", 0, 0, 0], ["Ni", "1c", 0.5, 0.5, 0], ["Ni", "1d", 0.5, 0.5, 0.5], ["Ni", "4i", 0, 0.5, 0.2382], ["In", "1b", 0, 0, 0.5]]}}, "values": {"formation_energy_eV_per_atom": -0.264, "energy_above_hull_meV_per_atom": 25, "cohesive_energy_eV_per_atom": 4.64, "band_gap_eV": 0.0, "states_at_fermi_level_per_eV_per_atom": 0.64, "unenhanced_sommerfeld_coefficient_mJ_per_K2_per_mol_of_atoms": 1.5, "density_g_per_cm3": 8.92, "volume_Å3_per_atom": 11.98, "magnetic_order": "ferromagnetic", "kind_of_order_is_decided_in_this_method": false, "net_moment_μB_per_formula_unit": 0.56, "dimensions_of_bonding": 3, "is_polar": false, "nearest_neighbours_Å": {"Ni–Ni": 2.51, "Ti–Ni": 2.51, "Ni–In": 2.57}, "neighbours": {"Ti": "12 Ni (8 at 2.51 and 4 at 2.57 Å) [cuboctahedron]", "Ni1": "8 Ni at 2.51 Å and 4 Ti at 2.57 Å [cuboctahedron]", "Ni2": "4 In at 2.57 Å and 8 Ni at 2.63 Å [cuboctahedron]", "Ni3": "2 Ti at 2.51 Å, 8 Ni (2 at 2.51, 4 at 2.57 and 2 at 2.63 Å) and 2 In at 2.63 Å [cuboctahedron]", "In": "12 Ni (4 at 2.57 and 8 at 2.63 Å) [cuboctahedron]"}, "shortest_distances_of_other_pairs_Å": {"Ti–In": 3.62, "Ti–Ti": 3.64, "In–In": 3.64}, "lowest_mixture_of_other_formulas": [{"formula": "TiNi3", "space_group": "P6_3/mmc", "share_of_atoms": 0.5, "formation_energy_eV_per_atom": -0.465, "structure_is_from": "the Materials Project"}, {"formula": "NiIn", "space_group": "P6/mmm", "share_of_atoms": 0.25, "formation_energy_eV_per_atom": -0.222, "structure_is_from": "the Materials Project"}, {"formula": "Ni", "share_of_atoms": 0.25}], "energy_above_that_mixture_meV_per_atom": 25}, "notes_on_the_results": {"notes": ["The relaxed crystal is itself among the listed phases, one built by analogy with a form of TiNi₆Al.", "The magnetic order is undecided, since the lowest states are too close to rank with confidence. DFT often gives a metal weak moments that the real one lacks, so this one's may not be real."]}, "run_times": {"relaxation_and_ground_state": ["The learned potential PET-OMat, first guess at the structure, which DFT may not use (8 atoms): 10 s on 4 vCPUs (AMD EPYC).", "r²SCAN single point, 10 runs: from 9 s (8 atoms, 384 k-points, light settings) to 36 s (16 atoms, 192 k-points, spin-polarised, light settings) on 4 vCPUs (AMD EPYC), summing to 3.6 min.", "r²SCAN single point, 3 runs (16 atoms, spin-polarised): from 14 s (192 k-points, light settings) to 24 s (484 k-points) on 16 vCPUs (AMD EPYC), summing to 60 s.", "r²SCAN relaxation (8 atoms, 384 k-points, spin-polarised, 6 steps): 12 s on 16 vCPUs (AMD EPYC).", "r²SCAN single point with band energies (8 atoms, 968 k-points, bands at 214 k-points, spin-polarised): 19 s on 16 vCPUs (AMD EPYC).", "Together these used 40 vCPU-minutes."]}}